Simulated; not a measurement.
{"formula": "Sr6As2PSe", "space_group": "P2_1/c", "property": "magnetic ground state among collinear orders", "method": {"name": "r²SCAN+rVV10", "program": "dft", "known_error": "On metals with no moment on V to Ni or in an f shell in our tests, it told rightly whether a magnet has a net moment or is an antiferromagnet in 4 of 7, gave moments to 7 of 18 that have no magnetic order, and made weak magnets' moments several times too large. Its competing phases and elements may have used any of our builds. Put on one zero, their energies agreed within 0.13 meV per atom in nine of ten, but about one magnetic run in fifty ended in another state."}, "notes": ["The moments are spins alone, and a site's is that within a sphere whose radius is about 0.4 of its atom's shortest bond.", "A label such as Sr1 counts that element's sites, in the structure's order.", "The polarisation is averaged over about 0.1 eV."], "caution": "Some of these results are doubtful; see the notes after them.", "structure": {"cell": {"a": 7.456, "b": 8.26, "c": 13.197, "beta": 123.9}, "sites": [["Sr", "4e", 0.0901, 0.0669, 0.2452], ["Sr", "4e", 0.253, 0.6932, 0.0779], ["Sr", "4e", 0.3929, 0.1816, 0.0766], ["As", "4e", 0.2927, 0.0952, 0.7493], ["P", "2a", 0, 0, 0], ["Se", "2d", 0.5, 0, 0.5]], "relaxed_in": "r²SCAN+rVV10", "starting_structure": "a calculated one from the Alexandria database"}, "values": {"magnetic_order": "ferromagnetic", "kind_of_order_is_decided_in_this_method": true, "net_moment_μB_per_formula_unit": 0.97, "magnetisation_T": 0.034, "site_moments_μB": {"Sr1": 0.04}, "spin_polarisation_at_fermi_level_percent": 89, "list_of_orders": [{"order": "parallel spins", "energy_meV_per_magnetic_atom": 0}, {"order": "no moments", "energy_meV_per_magnetic_atom": 17.8}]}, "ground_state": {"method": "r²SCAN+rVV10", "program": "dft", "energy_above_hull_meV_per_atom": 106}, "notes_on_the_results": {"notes": ["By their coarse meshes of k-points, the list's energies can be several meV off.", "DFT often gives a metal weak moments that the real one lacks, so this one's may not be real.", "This is the lowest state found from seven collinear starts. The list's distances and energies, per Sr, are from rougher runs with fewer k-points, on the structure relaxed from parallel spins. With the full k-points, and relaxed only where that promised a gain, the best other state lies 17.9 meV per Sr higher. Most of the moment lies outside the spheres of the atoms that count as magnetic, so these energies aren't couplings between those atoms' spins."]}}